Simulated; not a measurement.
{"formula": "NbCo2", "space_group": "P6_3/mmc", "property": "core-level shift in X-ray photoemission", "of": {"line": "Co 2p", "reference": "CoTe₂, in space group 164"}, "method": {"name": "r²SCAN without spin–orbit coupling, with a core electron lifted to the Fermi level on one atom in a supercell of 36 atoms, and the valence electrons relaxed (ΔSCF). Our own script subtracts the reference crystal's result", "program": "VASP 6.6.1", "known_error": "Our only tests on magnets were ten lines of Fe, Co, Ni, NiO, Co₃Sn₂S₂, CuBi₂O₄ and VN (to which r²SCAN gives moments), of which divalent Cu's lay 1.5 eV below the measured one, and the others from 0.7 below to 0.4 above, while in ionic oxides without moments most lines were about 1 eV too high."}, "notes": ["The sites of Co are numbered as the structure lists them, and a value without a site is the mean over its atoms.", "A positive shift is a higher binding energy than the reference's. The initial-state part is from the level's depth in the ground state, and the screening part is positive where the hole is screened less well than in the reference. Satellites, vibrations and surfaces are left out.", "The level's depth is from the crystal's own cell, and the screening part from two runs of the supercell with the same settings, with the hole and without. There the hole's atom is a species of its own, and the others may have softer PAW files.", "The reference was calculated at its structure as relaxed in r²SCAN+rVV10.", "The remaining notes are on the crystal's structure and ground state.", "r²SCAN puts the magnetic metals Cr, Fe and Co too low in energy beside many of their compounds, so one that has been made can seem unstable, most of all where that element is among its competing phases.", "r²SCAN can give a metal moments that are too large, or that the real one lacks, and can choose the wrong order."], "values": {"binding_energy_from_the_fermi_level_eV": 778.42, "binding_energy_shift_eV": 0.36, "initial_state_part_eV": 0.97, "screening_part_eV": -0.61, "binding_energy_from_the_fermi_level_by_site_eV": {"Co1": 778.36, "Co2": 778.45}, "binding_energy_shift_by_site_eV": {"Co1": 0.3, "Co2": 0.39}, "initial_state_part_by_site_eV": {"Co1": 0.9, "Co2": 0.99}, "screening_part_by_site_eV": {"Co1": -0.6, "Co2": -0.61}, "counted_from": "the Fermi level", "reference_counted_from": "the Fermi level"}, "structure": {"cell": {"a": 4.792, "c": 7.901}, "sites": [["Nb", "4f", "1/3", "2/3", 0.0598], ["Co", "2a", 0, 0, 0], ["Co", "6h", 0.8309, 0.6618, 0.25]], "relaxed_in": "r²SCAN", "starting_structure": "a calculated one from the Materials Project"}, "ground_state": {"method": "r²SCAN", "program": "our DFT code", "energy_above_hull_meV_per_atom": 17, "magnetic_order": "ferromagnetic"}, "notes_on_the_results": {"notes": ["The spins were started in the crystal's ferromagnetic order. The reference, CoTe₂, is calculated with no moments allowed, so any shift includes what the moments themselves do. The calculated moment on Co, if it is real, would split the line into a multiplet. That is left out, since the level is averaged over both spins, so a spectrum's tallest peak may lie elsewhere. The hole changes its atom's valence moment from 1.8 to 0.5 μB at Co1 and from 1.8 to 0.5 μB at Co2. A real line then has satellites, and this is the energy of its best screened part."]}, "run_times": {"this_property": ["VASP, r²SCAN ground state with its core levels, 2 runs: 1.9 min (3 atoms, 3,600 k-points) and 11 min (12 atoms, 847 k-points, spin-polarised) on 16 vCPUs.", "VASP, r²SCAN ΔSCF core-level binding energy from a ground state and a core-hole run, 3 runs: from 18 min (54 atoms, 25 k-points) to 70 min (36 atoms, 4×4×4 k-mesh, spin-polarised) on 16 vCPUs, summing to 2.1 h.", "Together these used 38 vCPU-hours.", "Its runs, timed or not, include those on its reference."]}}